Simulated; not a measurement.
{"formula": "SiC", "crystal": "4H-SiC", "space_group": "P6_3mc", "property": "how much a point defect lowers the lattice thermal conductivity", "of": {"defect": "Y on Si's site", "site": "2a (0, 0, 0)", "charge": 0, "unpaired_electrons": 1, "guest's_distance_from_that_site_in_r²SCAN_Å": 0.18, "masses_amu": {"Y": 88.9, "Si": 28.1}, "1e20_per_cm3_as_percent_of_the_atoms": 0.1}, "series": ["Defects on Si's site in 4H-SiC, at a charge of 0, as scatterers of heat", "Y on Si's site in 4H-SiC, at each charge, as a scatterer of heat", "Y on Si's site in different crystals, at a charge of 0, as a scatterer of heat"], "method": {"programs": "VASP 6.6.1 for the forces, phono3py 4.13 for three-phonon scattering and the Boltzmann equation, FourPhonon 1.3 for four-phonon scattering, and our own scripts for the sum over the three lowest branches, isotope scattering (by Tamura's formula), relaxations, force constants and T-matrix", "steps": ["The defect's spin and starting structure were taken from a separate search of ours in VASP, among several structures. By that search's energies in r²SCAN, set against HSE06's band edges, this is its stable charge for Fermi levels from 0.45 to 0.99 eV above the valence-band top, in a gap of 3.14 eV.", "It was relaxed in r²SCAN in supercells of 72 and 256 sites, and from r²SCAN's structure in HSE06 and in PBEsol in 72, each at that method's own lattice constants, with its spin held. Since one k-point can distort a defect in the small supercell, r²SCAN relaxed it there with 3 symmetric ones, and the force that one alone then leaves was taken out of the other two methods' relaxations. Its distances and stretching constants are given for the large supercell in r²SCAN, and for the small one in the other two. ", "In each of those, force constants were calculated for the guest and its first neighbours, and for any far-moved or spin-bearing atoms and their neighbours, by moves of ±0.02 Å, with symmetry used for equivalent atoms. In r²SCAN's small supercell that was done for the nearest 18 atoms, out to about the second neighbours, and every method takes the outer ones' part from there. HSE06 and PBEsol take the change from the small supercell to the large one from r²SCAN. Further out, to about 8 Å, the change in the force constants comes from the defect's strain and the pure crystal's third-order constants.", "Each phonon's rate of scattering is the T-matrix's, which holds to all orders for one defect in an endless crystal (after Mingo and others, 2010). It's averaged over the defect's orientations, multiplied by the concentration, and added to the phonon's other rates. A rate that is given for a frequency is a weighted mean over the phonons within about 12% of it, each scaled to it as the fourth power (or within about 20% and as the square, for the pure crystal's). So near a sharp resonance it can be far from the rate at that very frequency. Mass and bonds interfere, so their separate parts don't add up to the whole. A resonance here is a frequency at which one scattering channel's phase shift rises through an odd multiple of π/2, where that channel scatters as strongly as it can. It may be sharp or very broad, and is counted only if the shift goes on by at least 0.1π before it falls back. The shifts are found with the crystal's spectrum smoothed over about 0.2% of its highest frequency, so a resonance that needs a sharper feature of that spectrum, such as a flat band's edge, isn't counted. In 200 tests on coarser grids of frequencies and wavevectors, 96% gave the same result within 3%. In the others the lowest resonance moved by up to 60%, or was found on only one grid.", "The pure crystal was relaxed in each method, at 0 K and with no thermal expansion. HSE06's was relaxed in r²SCAN with the hybrid's change in the forces and stress added, as found in a supercell of 72 atoms.", "Its harmonic force constants come from moving each atom by ±0.02 Å, in r²SCAN in a supercell of 256 atoms. HSE06's and PBEsol's are those, plus the method's own difference from r²SCAN in 72 atoms. Each supercell has one k-point, away from Γ, and a cutoff of 420 eV. The dipoles' long-range part has VASP's Born charges in PBEsol, and the electronic permittivity in r²SCAN from our DFT code. It's multiplied by 1.02 in HSE06 and 0.92 in PBEsol, as fitted to their distant force constants.", "Its third- and fourth-order constants were fitted to the forces in small, randomly shaken supercells, in r²SCAN and in PBEsol. HSE06 has no fit of its own. It takes r²SCAN's, with the third order multiplied by 1.03, the ratio of the two methods' cubic forces in one shaken supercell.", "The conductivity is the lattice's alone, with three-phonon, four-phonon and natural isotope scattering, and is a mean over directions unless one is named. Relaxation times were summed over a mesh of 3,703 wavevectors, except in the three lowest branches, which our own script summed over 6,000 distinct ones that crowd towards Γ. There the three- and four-phonon rates are interpolated, with the three-phonon ones near Γ calculated on meshes two and four times as fine. For longer waves than were calculated, both are taken to fall as the square of the frequency. What the full solution of the Boltzmann equation adds to the relaxation times' result was taken from a mesh of 1,125 wavevectors, and the tunnelling between branches was added."], "known_error": "This method missed our pass mark against measurements at 300 K. For 11 impurities that give few free carriers, r²SCAN's added thermal resistivity is typically off by a factor of 1.6, either way, where the mark was 1.5. The worst three are off by 2.5 to 3, and the conductivity itself typically by 22%. Of 21 pairs of their samples that differ clearly, 15 are in the right order. A twelfth impurity gave no result. The change in the force constants is cut off beyond the nearest atoms, in every method alike. Against r²SCAN's own forces for a frozen sound wave, on ten dopants, that put the bonds' part of the scattering off by about 10% in the middle of the acoustic band, and by a typical factor of 1.5 (2.7 at worst) at the lowest frequencies tested, either way. Against published calculations of 12 defects, r²SCAN's added resistivity is within 40% for nine. For three shallow dopants it's about two to four times smaller than theirs, which we haven't explained."}, "results": {"r²SCAN": {"mean_conductivity_at_300_K_W_per_m_K": {"pure": 412, "1e17 per cm³": 408, "1e18 per cm³": 378, "1e19 per cm³": 280, "1e20 per cm³": 129, "1e21 per cm³": 37.6}, "defects_per_cm3_that_lower_it_by": {"a tenth": 1.3e+18, "half": 3.1e+19}, "with_1e20_defects_per_cm3": {"fall_at_300_K_percent": 69, "added_thermal_resistivity_at_300_K_m_K_per_kW": 5.3, "conductivity_at_300_K_with_part_of_the_scattering_W_per_m_K": {"the change of mass alone": 189, "the change of the bonds alone": 154}, "other_conductivities_W_per_m_K": {"across c, at 300 K": {"pure": 438, "with_defects": 132}, "along c, at 300 K": {"pure": 361, "with_defects": 122}, "at 200 K": {"pure": 898, "with_defects": 184}, "at 400 K": {"pure": 260, "with_defects": 103}, "at 600 K": {"pure": 150, "with_defects": 75.7}, "with boundaries that limit free paths to 20 nm, at 300 K": {"pure": 32.1, "with_defects": 24.3}, "with boundaries that limit free paths to 100 nm, at 300 K": {"pure": 93.8, "with_defects": 49.4}, "with boundaries that limit free paths to 1000 nm, at 300 K": {"pure": 233, "with_defects": 75.0}}, "below_which_half_of_the_heat_is_carried_by_relaxation_times_at_300_K": {"frequency_THz": {"pure": 5.1}, "free_path_nm": {"pure": 700}}, "mean_scattering_rates_of_phonons_at_300_K_per_ns": {"2 THz": {"by_the_defects": 3.3, "by_their_mass_alone": 0.4, "by_their_bonds_alone": 1.1, "in_the_pure_crystal": 1.9}, "3 THz": {"by_the_defects": 390, "by_their_mass_alone": 2.6, "by_their_bonds_alone": 9.5, "in_the_pure_crystal": 6.6}, "4 THz": {"by_the_defects": 320, "by_their_mass_alone": 13, "by_their_bonds_alone": 140, "in_the_pure_crystal": 6.6}, "6 THz": {"by_the_defects": 77, "by_their_mass_alone": 270, "by_their_bonds_alone": 220, "in_the_pure_crystal": 22}, "8 THz": {"by_the_defects": 92, "by_their_mass_alone": 99, "by_their_bonds_alone": 120, "in_the_pure_crystal": 30}, "12 THz": {"by_the_defects": 100, "by_their_mass_alone": 58, "by_their_bonds_alone": 82, "in_the_pure_crystal": 100}}}, "lowest_resonance": {"frequency_THz": 3.0}, "the_guest's_neighbours": [{"to": "2 C", "distance_Å": 2.21, "stretching_constant_eV_per_Å2": 11.2}, {"to": "1 C", "distance_Å": 2.22, "stretching_constant_eV_per_Å2": 9.7}, {"to": "1 C", "distance_Å": 2.25, "stretching_constant_eV_per_Å2": 9.5}], "Si's_neighbours_in_the_pure_crystal": [{"to": "4 C", "distance_Å": 1.88, "stretching_constant_eV_per_Å2": 10.2}], "principal_stiffnesses_against_moving_that_atom_alone_eV_per_Å2": {"Y": [16.3, 18.4, 23.2], "Si in the pure crystal": [25.7, 26.7, 26.7]}}, "HSE06": {"no_result": "In r²SCAN, its distortion in the large supercell is much like that in the small one, but turned or mirrored. So the force constants that HSE06 takes from r²SCAN don't fit its own, and no values are given."}, "PBEsol": {"no_result": "In r²SCAN, its distortion in the large supercell is much like that in the small one, but turned or mirrored. So the force constants that PBEsol takes from r²SCAN don't fit its own, and no values are given."}}, "agreement": "Fewer than two methods gave a result, so there's nothing to compare.", "structure": {"host": {"cell_in_Å": {"r²SCAN": {"a": 3.076, "c": 10.071}, "HSE06": {"a": 3.069, "c": 10.048}, "PBEsol": {"a": 3.079, "c": 10.08}}, "sites_in_r²SCAN": [["Si", "2a", 0.0, 0.0, 0.0], ["Si", "2b", 0.3333, 0.6667, 0.25], ["C", "2a", 0.0, 0.0, 0.1874], ["C", "2b", 0.3333, 0.6667, 0.4381]], "starting_structure": "a calculated one from the Alexandria database"}, "the_guest's_place_in_r²SCAN_as_fractions_of_the_cell": [0.041, 0.026, 0.986], "nearby_atoms_in_r²SCAN_in_Å_from_the_guest_with_x_along_a_and_y_in_the_plane_of_a_and_b": [["Y", 0.0, 0.0, 0.0], ["C", -1.9, 0.95, -0.58], ["C", -0.11, -2.13, -0.58], ["C", 1.85, 1.05, -0.63], ["C", -0.09, -0.07, 2.25], ["C", -0.08, -0.06, -2.93], ["Si", 1.53, 0.86, -2.46], ["Si", -1.69, 0.85, -2.4], ["Si", 1.49, 2.68, 0.15], ["Si", -0.09, -1.92, -2.39], ["Si", 3.08, -0.08, 0.15], ["Si", -1.68, 2.62, 0.14], ["Si", 1.44, -2.78, 0.14], ["Si", -0.1, 1.7, 2.7], ["Si", 1.44, -0.96, 2.7], ["Si", -3.22, -0.07, 0.14], ["Si", -1.65, -2.77, 0.14], ["Si", -1.63, -0.96, 2.69]]}, "notes": {"on all the methods": ["These values are for this defect alone, spread at random, with no clusters or precipitates. The higher concentrations may be far more than the crystal can dissolve.", "Scattering by the defect's spin, or by its hopping between equivalent distortions, is left out.", "Spin–orbit coupling is left out.", "In r²SCAN, the added resistivity at 1e20 per cm³ changes by 4.4% without the finest mesh of wavevectors, by relaxation times, and by 2.7% if the second neighbours' own force constants come from the strain alone.", "The pure crystal's own force constants and scattering rates were calculated once beforehand, in 392 core-hours, which the runs below leave out."]}, "run_times": ["r²SCAN relaxation in VASP, 7 runs (72 to 256 atoms): 436 to 3,323 s each on 32 vCPUs (AMD EPYC, Intel Xeon).", "r²SCAN relaxation in VASP (72 atoms): 98 s on 16 vCPUs (AMD EPYC).", "r²SCAN force constants in VASP, 4 runs (72 atoms): 1,116 to 2,154 s each on 16 vCPUs (AMD EPYC).", "the change in the force constants, and the supercell's stability, 4 runs: 1 to 2 s each on 4 vCPUs (AMD EPYC, Intel Xeon).", "r²SCAN force constants in VASP, 8 runs (256 atoms): 2,746 to 5,725 s each on 32 vCPUs (AMD EPYC, Intel Xeon).", "the T-matrix, and the Boltzmann equation in phono3py, 2 runs: 328 to 349 s each on 16 vCPUs (AMD EPYC).", "the scattering's phase shifts, for any resonances, 2 runs: 74 to 113 s each on 16 vCPUs (AMD EPYC, Intel Xeon).", "HSE06 relaxation in VASP (72 atoms): 1,046 s on 16 vCPUs (AMD EPYC).", "HSE06 single point, with the orbitals' phases, in VASP (72 atoms): 247 s on 16 vCPUs (Intel Xeon).", "HSE06 force constants in VASP, 4 runs (72 atoms): 1,926 to 2,799 s each on 16 vCPUs (AMD EPYC, Intel Xeon).", "PBEsol relaxation in VASP (72 atoms): 617 s on 16 vCPUs (Intel Xeon).", "PBEsol force constants in VASP (72 atoms): 2,096 s on 16 vCPUs (AMD EPYC).", "the T-matrix, and the Boltzmann equation in phono3py, with no result: 23 s on 16 vCPUs (Intel Xeon)."]}